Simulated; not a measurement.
{"formula": "Sn3F8", "space_group": "P2_1/c", "property": "point defect", "of": {"defect": "O on F's site", "site": ["F", "4e", 0.3052, 0.0408, 0.1441]}, "method": {"name": "HSE06 supercell at one k-point, with the atoms held where r²SCAN+rVV10 left them after a search in PBEsol, and corrected for its size", "program": "VASP 6.6.1, with our DFT code for the band gap and the permittivities, and pydefect 0.10.1 for the correction", "known_error": "Only two deep acceptors' levels were checked, which were 0.06 and 0.13 eV deeper than measured; it binds localised holes less deeply than our study in r²SCAN, by up to 2 eV in the widest gaps."}, "notes": ["Charges from +1 to −1 were calculated, in a supercell of 88 atoms whose images lie 10.6 Å apart. There, at one mean-value k-point, away from Γ, VASP relaxed twelve defect structures with PBEsol, and then, with r²SCAN+rVV10, the best at each charge that the defect held. A relaxation stops, often at its first step in the second functional, once it is predicted to gain under 4 meV more in the first or 8 meV in the second, and that gain is counted. One that runs out of steps may have up to 50 meV left. The size correction (after Kumagai and Oba) uses a static permittivity of 7 to 25 by axis. Of three sites it is on the one that is lowest at a charge of −1, by 0.12 and 0.22 eV in PBEsol. Its other charges were started only there, and on another site its levels may differ. Of the four sites that F has, only three were calculated.", "VASP then ran HSE06 on three of the defect's structures and on the perfect cell, with the atoms held. Those are the states that were stable in r²SCAN or might become so, and the hybrid hasn't tested any other charge. The valence-band top is the perfect cell's highest level, moved by r²SCAN's step from its k-point to the true top, and the gap of 4.5 eV is HSE06's by our DFT code. These values leave out spin–orbit coupling, which hardly changes the ground state's gap.", "Only the nearest neighbours are listed, so longer bonds may be left out.", "The remaining notes are on the crystal's structure and ground state.", "The gap of a halide in r²SCAN+rVV10 is typically 25 to 35% too narrow, by our tests."], "caution": "Some of these results are doubtful; see the notes after them.", "structure": {"cell": {"a": 5.044, "b": 5.278, "c": 13.371, "beta": 112.07}, "sites": [["Sn", "2a", 0, 0, 0], ["Sn", "4e", 0.3165, 0.0501, 0.3326], ["F", "4e", 0.086, 0.1115, 0.753], ["F", "4e", 0.1114, 0.1813, 0.4458], ["F", "4e", 0.2696, 0.6917, 0.4551], ["F", "4e", 0.3052, 0.0408, 0.1441]], "relaxed_in": "r²SCAN+rVV10", "starting_structure": "a calculated one from the Materials Project"}, "values": {"host_band_gap_eV": 4.5, "stable_charges": [1, -1], "transition_levels": [{"charges": "+1/-1", "above_valence_band_eV": 1.44, "below_conduction_band_eV": 3.06}]}, "ground_state": {"method": "r²SCAN+rVV10", "program": "our DFT code", "energy_above_hull_meV_per_atom": 0, "magnetic_order": "none"}, "notes_on_the_results": {"notes": ["As the Fermi level rises through the gap, the defect's charge goes from +1 to −1. (+1/−1) lies 1.44 eV above the valence-band top and 3.06 eV below the conduction-band bottom. It takes more than one electron at once (negative U), and there the charge 0 lies 0.14 eV higher.", "Counting from the valence-band top, the study from r²SCAN+rVV10's energies, in the same gap, has (+1/0) unsettled at 0.86 eV; (0/−1) at 1.92 eV. That study's energy at a charge of 0 isn't plain r²SCAN's, whose self-interaction tends to spread a carrier. The trapped hole's energy is taken from its orbital, as calculated in the same structure without that carrier.", "At a charge of −1, it has 2 Sn at 1.97 to 2.14 Å, where F had 1 Sn at 1.98 Å, and lies 0.4 Å off the site. At a charge of +1, it has 2 Sn at 1.94 to 2.02 Å, where F had 1 Sn at 1.98 Å, and lies 1.4 Å off the site, and one F atom has moved 1.1 Å towards the defect's site.", "With self-interaction taken out, the study in r²SCAN traps a hole 1.92 eV from the valence-band top, at a charge of 0. Methods can differ by half an eV or more on such a carrier, even on one structure.", "HSE06 often makes so wide a gap too narrow, by a few tenths of an eV or, in the widest, by over 2 eV, so levels may lie further from one edge or both than is given, and one just inside the true gap may be missed."]}, "run_times": {"this_property": ["Our DFT code, r²SCAN single point (22 atoms, 32 k-points): 10 s on 4 vCPUs (AMD EPYC).", "Our DFT code, r²SCAN single point (22 atoms, 120 k-points): 9 s on 16 vCPUs (AMD EPYC).", "Our DFT code, r²SCAN single point with band energies, 2 runs (22 atoms, 32 k-points): 7 s (bands at 31 k-points) and 12 s (bands at 90 k-points) on 16 vCPUs (AMD EPYC).", "Our DFT code, r²SCAN single point with band energies (22 atoms, 60 k-points, bands at 4 k-points): 14 s on 4 vCPUs (AMD EPYC 9R45).", "Our DFT code, HSE06 single point with band energies (22 atoms, 18 k-points, bands at 4 k-points): 97 s on 16 vCPUs (Intel Xeon).", "Our DFT code, r²SCAN DFPT Γ-point phonons, permittivity and Born charges with their ground state (22 atoms, 32 k-points, further k-points of its own for the field's response): 2.0 min on 4 vCPUs (Intel Xeon 6975P-C).", "pydefect, finite-size charge corrections, 26 runs: 2 to 5 s each on 4 vCPUs (AMD EPYC), summing to 73 s.", "Its runs, timed or not, include those on the perfect crystal, and the semilocal search for the defect's structures."]}}